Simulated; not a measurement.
{"formula": "PuTiF7", "space_group": "P2_1", "property": "band gap", "method": {"name": "HSE06, without phonons or spin–orbit coupling", "program": "dft", "known_error": "We have no test on such magnets, and in our tests on four magnetic dioxides of actinides HSE06 missed the measured gap by 0.3 eV on average."}, "notes": ["HSE06 with spin–orbit coupling isn't set up here for magnets.", "Spin–orbit coupling, which is left out, splits a partly filled f shell, and may change this gap markedly.", "The remaining notes are on the crystal's structure and ground state.", "A partly filled 5f shell has several states in r²SCAN, and a calculation can end in one that is up to 0.1 eV per atom above the lowest, with another gap and another ranking of the magnetic orders.", "r²SCAN puts the filled 5f levels of plutonium too high and the empty ones too low, so the real gap may be much wider than r²SCAN's, as it was by 1.5 to 2 eV in our tests of three dioxides.", "The ground state's two gaps alone don't show whether spin–orbit coupling has inverted the bands.", "r²SCAN can choose the wrong magnetic order, or give one to a crystal that really has none."], "caution": "The crystal's structure or ground state is in some doubt; see the notes after the results.", "values": {"band_gap_eV": 2.24, "gap_type": "direct", "valence_top_at": "Γ", "conduction_bottom_at": "Γ", "least_direct_gap_eV": 2.24, "band_gap_with_spin_orbit_eV": null}, "structure": {"cell": {"a": 6.058, "b": 5.57, "c": 8.24, "beta": 101.08}, "sites": [["Pu", "2a", 0.1747, 0, 0.1824], ["Ti", "2a", 0.2973, 0.0139, 0.7146], ["F", "2a", 0.0831, 0.6584, 0.0275], ["F", "2a", 0.0548, 0.809, 0.7139], ["F", "2a", 0.1099, 0.2822, 0.7147], ["F", "2a", 0.2471, 1.0062, 0.4859], ["F", "2a", 0.3551, 0.028, 0.9492], ["F", "2a", 0.463, 0.7296, 0.2877], ["F", "2a", 0.4928, 0.2605, 0.2667]], "relaxed_in": "r²SCAN", "starting_structure": "a guess, made by putting other elements into another crystal's structure, and relaxing or resizing it with learned potentials"}, "ground_state": {"method": "r²SCAN", "program": "dft", "energy_above_hull_meV_per_atom": 0, "band_gap_eV": 0.47, "band_gap_with_spin_orbit_eV": 0.26, "magnetic_order": "ferromagnetic", "kind_of_order_is_decided_in_this_method": false}, "notes_on_the_results": {"notes": ["Both edges belong to the majority spin.", "The remaining notes are on the crystal's structure and ground state.", "The ground state's moments on plutonium are the spins alone, without the orbital moments that spin–orbit coupling brings. The real moments on plutonium, and their order, may be quite different, or they may vanish.", "The magnetic order is undecided, since the lowest states are too close to rank with confidence."]}, "run_times": {"this_property": ["HSE06 single point with band energies, 2 runs (18 atoms, 30 k-points, bands at 6 k-points, spin-polarised): 5.3 to 16 min each on 16 vCPUs.", "PBEsol+U single point, 2 runs (18 atoms, 12 k-points, spin-polarised): 41 s to 1.9 min each on 4 vCPUs (Intel Xeon).", "PBEsol+U search for the lowest filling of the orbitals (18 atoms, 12 k-points, spin-polarised, light settings): 2.8 min on 4 vCPUs (Intel Xeon).", "Together these used 6.1 vCPU-hours."]}}